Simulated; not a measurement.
{"formula": "Ag2CrF7", "space_group": "C2/c", "property": "effective masses", "method": {"name": "r²SCAN+U without spin–orbit coupling or phonons, as the bare bands' conductivity masses, averaged over each edge's carriers at 300 K", "program": "The DFT code and BoltzTraP2 26.3.1"}, "notes": ["A carrier's mass is the harmonic mean over directions.", "The distance to the next band is the least at one k-point, among the states within 0.1 eV of the edge.", "A density-of-states mass is that of one band with both spins which would hold as many carriers.", "The moments are held in their order, which a real crystal may have lost at 300 K. Another order, even of nearly the same energy, can halve or double a heavy mass.", "These masses can depend strongly on the U, and with the same U two codes differed by a quarter in one of our tests. Real carriers in such a crystal may hop as small polarons, which are left out.", "Coordinates of k are in the reciprocal axes of the conventional cell.", "The remaining notes are on the crystal's structure and ground state.", "r²SCAN+U can choose the wrong magnetic order, or give one to a crystal that really has none."], "caution": "Some of these results are doubtful; see the notes after them.", "structure": {"cell": {"a": 11.504, "b": 6.344, "c": 8.237, "beta": 124.75}, "sites": [["Ag", "8f", 0.1951, 0.0732, 0.2901], ["Cr", "4e", 0, 0.639, 0.25], ["F", "4e", 0, 0.9683, 0.25], ["F", "8f", 0.1123, 0.2834, 0.6576], ["F", "8f", 0.1233, 0.4062, 0.3295], ["F", "8f", 0.1404, 0.2986, 0.0132]], "relaxed_in": "r²SCAN+U (U = 1 eV on Cr)", "starting_structure": "a calculated one from the Alexandria database"}, "values": {"electron_mass_mₑ": 7.4, "electron_masses_by_direction_mₑ": {"at 3° from the normal to the bc plane": 3.8, "along b": 13, "at 3° from c": 15}, "electron_density_of_states_mass_mₑ": 9.2, "effective_density_of_conduction_states_at_300_K_per_cm3": 7e+20, "conduction_bottom_at": "near k = (0.93, 0, −0.43)", "distance_to_the_next_conduction_band_of_its_spin_eV": 0.0, "distance_to_the_conduction_bottom_of_the_other_spin_eV": 2.64, "hole_mass_mₑ": 3.3, "hole_masses_by_direction_mₑ": {"at 12° from a": 1.7, "along b": 5.5, "at 12° from the normal to the ab plane": 7.0}, "hole_density_of_states_mass_mₑ": 3.5, "effective_density_of_valence_states_at_300_K_per_cm3": 1.7e+20, "valence_top_at": "near k = (0.67, 0, 0)", "distance_to_the_next_valence_band_of_its_spin_eV": 0.0, "distance_to_the_valence_top_of_the_other_spin_eV": 0.39}, "ground_state": {"method": "r²SCAN+U", "program": "dft", "energy_above_hull_meV_per_atom": 100, "magnetic_order": "ferrimagnetic"}, "notes_on_the_results": {"notes": ["HSE06 puts the conduction bottom near k = (1, 0, −0.33), so the electrons' masses may differ from these.", "HSE06 puts the valence top near k = (1, 0, −0.33), so the holes' masses may differ from these.", "The gap of these bands, 0.22 eV, is well under HSE06's, 0.66, but HSE06 can overstate the gaps of such compounds, so either may be the nearer.", "The real crystal may be a metal, without these band edges.", "The remaining notes are on the crystal's structure and ground state.", "Started from a learned potential's guess instead, DFT relaxes the crystal into another form, with space group P-1 and 13.95 Å³ per atom, which is 62 meV per atom lower, and which the energy above the hull doesn't count.", "The crystal has moments on Ag, which has no U, and in our tests on such compounds so narrow a gap in r²SCAN+U was typically a seventh of HSE06's."], "on_the_method": {"known_error": "We have no test on magnets or on bands as narrow as its electrons' and holes', whose masses depend strongly on the functional and the U, and whose real carriers often hop as small polarons."}}, "run_times": {"this_property": ["r²SCAN+U single point with band energies, 6 runs (20 atoms, 180 k-points, spin-polarised): from 19 s (bands at 2 k-points) to 65 s (bands at 320 k-points) on 16 vCPUs (AMD EPYC), summing to 4.2 min.", "BoltzTraP2, band interpolation and Boltzmann transport (20 atoms, 6 bands, 568 irreducible k-points): 12 s on 4 vCPUs (Intel Xeon).", "Together these used 69 vCPU-minutes."]}}